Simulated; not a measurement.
{"what": "Modifying a surface, as before an etch: added HCl, on GaN(10-10), with one NH₂ on each top Ga and one H on each top N", "coverage": "8 HCl molecules in the cell, which is 8.1 per nm², or 4/3 for each (1×1) cell of the unreconstructed face", "series": "The coverage changes, through 1, 2, 4, 6 and 8 in the cell.", "method": "Plane-wave PAW DFT in our DFT code, with a smooth cutoff centred on 570 eV, a Γ-centred 2×2 mesh, a dipole correction, and Gaussian smearing of 0.02 eV, extrapolated to zero. Slabs and gases were relaxed in r²SCAN+rVV10. RPBE, rev-vdW-DF2 and HSE06 are single points on the r²SCAN+rVV10 structures and lattice, and of those only rev-vdW-DF2 has dispersion. The cell keeps the untreated lattice, so a modified layer can be strained. Energies have no zero-point, thermal or spin–orbit terms, and none is a barrier. Each slab's energy had a search for lower electronic states, spin-polarised ones included (a lighter one in HSE06). Each gas is the lowest of a few shapes, in each functional's own lowest spin, which needn't be the measured ground state.", "starting_surface": "Ga₄₈H₃₆N₆₀, over 98.6 Å². The slab was cut from the bulk crystal, with 4 bilayers and the same ending on its back. That and the lowest 2 bilayers are held. The best arrangements from annealing with the learned potential PET-MAD-S were at most 0.01 eV lower in DFT.", "search": "Basin hopping with short anneals, on the learned potentials PET-MAD-XS and PET-MAD-S (1.6), which have no spin, tried 17,526 structures, with the added atoms on the surface, in its bonds and beneath it. The lowest structures on like materials, at a neighbouring coverage (after a further search) and with other added elements were also tried here, first on a learned potential. The structure shown was missed by this coverage's own search, and made from the lowest on a material with other elements of the same groups. The surface's own atoms could move, but none was added or lost. A structure didn't count if a molecule had come off (but for a hydride that hydrogen bonds hold), if two like added atoms had bonded, if one lay among the held atoms, or if it stood over 6 Å above the starting top. DFT calculated 18 of them and relaxed 13, with PET-MAD-S choosing the optimiser's steps. The lowest in this cell needn't be the real surface's form, nor one that it can reach.", "known_errors": "This surface's values haven't been checked against measurements. On elemental metals, r²SCAN+rVV10 overbound 14 measured adatoms by a mean 12% of their bonds (0.41 eV), and RPBE erred by 5%. Against nine measured enthalpies of reactions among main-group gases, the bare electronic energies were off by a mean 2% (0.16 eV) in r²SCAN+rVV10, 8% in RPBE, 5% in rev-vdW-DF2 and 2% in HSE06. Against four of tungsten's fluorides, which also lack spin–orbit coupling, r²SCAN+rVV10 overbound by a mean 7% (0.9 eV). Removal energies haven't been checked against measurements, and aren't etch rates. They can jump by several eV between coverages, with how well the hole heals. Of about 1,600 whose remaining atoms another calculation also reached, a fifth were over 10% lower with the rest in its lowest known form. RPBE's removal energies can be far below the others'. In one test each on Si, TiN and HfO₂, relaxing the slabs in RPBE at its own volume raised them by 1, 5 and 19% (up to 0.65 eV), which closed under a fifth of that difference. A second search, twice as hard and from another seed, ended over 0.05 eV a cell above or below the first in 3 of 78 plain overlayers, and in 33 of 76 rebuilt layers. Those 33 differed by a median 3% of the mean reaction energy (0.04 eV), and four by over 10%. On the same structures and one k-point, VASP differed from our DFT code by a mean 0.7% in both 173 reaction energies (0.01 eV) and 100 removal energies (0.03 eV). Lower structures can still have been missed. A rebuilt layer's shift of levels depends on the structure that its search ended in, which all the methods share. In 76 such layers a second search moved it by a mean 22% (0.24 eV) in r²SCAN+rVV10, and by up to 2 eV, with a change of sign. It moved 78 plain overlayers' shifts by a mean 4%, and seven of those by 0.05 to 0.5 eV.", "lowest_structure_in_r²SCAN+rVV10": "Back bonds broken in the cell: 6 (2 of them to the starting surface's bridging OH, NHₓ or F). Added atoms that lie beneath a neighbour, other than H on N, O or a halogen: 4. Atoms other than H, N, O, S and halogens that lie over 1.2 Å from the starting places that they best match: 2 Ga (up to 4.7 Å; 2 lifted by over 1.5 Å, and at most 3.6). Still whole: 0 of the 8 HCl. New bonds to the starting surface's terminal groups aren't counted, though those can take part. Formed, and still on the surface: 4 NH₃ (4 bonded to an atom of the surface).", "reaction_energies_eV (negative is downhill)": [{"reaction": "HCl(g) → HCl(surface, split or whole)", "mean_from_the_starting_surface": {"r²SCAN+rVV10": -1.53, "RPBE": -1.0, "rev-vdW-DF2": -1.39, "HSE06": -1.3}, "methods_on_its_sign": "they agree", "mean_from_6_to_8_in_the_cell": {"r²SCAN+rVV10": -1.55, "RPBE": -1.32, "rev-vdW-DF2": -1.36, "HSE06": -1.44}}], "taking_off_an_atom": {"about": "The energy to take one atom of the surface into the gas, alone or with ligands from within 5 Å. PET-MAD-S ranked up to 12 unlike atoms that have enough within that reach, mostly with only their own and the nearest others, and DFT relaxed what the easiest of those left behind. That had no further search, so each value is an upper bound on its reaction's energy in this cell. A lone atom was taken from a modified site. Bonds and moves are net changes, since a like atom can drop into the hole. Only these products were tried.", "from_this_surface": [{"leaves_as": "GaCl₃(g)", "its_unpaired_electrons_in_r²SCAN+rVV10": 0, "energy_eV": {"r²SCAN+rVV10": 3.62, "RPBE": 1.19, "rev-vdW-DF2": 3.14, "HSE06": 2.5}, "methods_on_the_sign": "they agree", "bonds_cut": {"Ga–N": 3}, "its_ligands": "It had 3 of its 3 ligands already.", "atoms_tried": 1, "largest_move_of_the_rest_Å": 3.24}, {"leaves_as": "NH₃(g)", "its_unpaired_electrons_in_r²SCAN+rVV10": 0, "energy_eV": {"r²SCAN+rVV10": 1.26, "RPBE": 0.5, "rev-vdW-DF2": 1.12, "HSE06": 0.92}, "methods_on_the_sign": "they agree", "bonds_cut": {"Ga–N": 1}, "its_ligands": "It had 3 of its 3 ligands already.", "atoms_tried": 2, "largest_move_of_the_rest_Å": 1.09, "with_the_rest_in_its_lowest_known_form": {"about": "Another calculation reached a lower structure of the remaining atoms, by taking NH₃ off the surface with added HCl (8 in the cell), in another structure of that surface. Getting there from this one may take several hops, which weren't calculated.", "energy_eV": {"r²SCAN+rVV10": 1.11, "RPBE": -0.36, "rev-vdW-DF2": 0.63, "HSE06": 0.5}}}]}, "the_modified_layer": {"about": "All in r²SCAN+rVV10, as means over each group. For the surface's own atoms, two numbers are the values before and after the modification. Bonds are judged by distance. A back bond joins two of the starting surface's atoms, other than H and terminal groups, and counts as broken once it's 25% longer or another atom has gone into it. ICOHP (more negative for a stronger covalent bond, and not a bond energy) and the bond order ICOBI come from our DFT code's own, still provisional projection, and compare only between bonds of the same elements. Bader's charges are left out where their basins are in doubt. Löwdin's depend on the projection, and show only trends.", "added_atoms": [{"atoms": "4 Cl, bonded to 1 Ga", "height_over_those_Å": 2.05, "Bader_charge_e": -0.69, "Löwdin_charge_e": -0.39, "Cl–Ga": {"length_Å": 2.321, "range_Å": [2.21, 2.44], "ICOHP_eV": -5.28, "ICOBI": 0.66}}, {"atoms": "4 Cl, bonded to 1 Ga, with at least one of those over 0.6 Å above it", "height_over_those_Å": -0.85, "Bader_charge_e": -0.7, "Löwdin_charge_e": -0.41, "Cl–Ga": {"length_Å": 2.355, "ICOHP_eV": -4.72, "ICOBI": 0.56}}, {"atoms": "8 H, bonded to 1 N", "height_over_those_Å": 0.63, "Bader_charge_e": 0.4, "Löwdin_charge_e": 0.33, "H–N": {"length_Å": 1.02, "ICOHP_eV": -8.89, "ICOBI": 0.84}}], "lowest_and_highest_added_atom_over_the_starting_top_Å": [-3.02, 3.21], "mean_distance_to_the_nearest_like_added_atom_Å": {"Cl": 3.41, "H": 2.73}, "the_surface's_atoms": [{"atoms": "2 Ga, bonded to 1 Cl of the added atoms", "rise_Å": -0.04, "Bader_charge_e": [1.69, 1.69], "change_of_Löwdin_charge_e": -0.05, "back_bonds_an_atom": {"before": 3.0, "kept": 3.0}, "kept_back_bonds": {"to": "N", "length_Å": [1.954, 1.922], "ICOHP_eV": [-5.46, -5.65], "ICOBI": [0.643, 0.667]}}, {"atoms": "2 lifted Ga, bonded to 3 Cl of the added atoms", "rise_Å": 3.62, "Bader_charge_e": [1.69, 1.79], "change_of_Löwdin_charge_e": -0.11, "back_bonds_an_atom": {"before": 3.0, "kept": 0.0, "broken": 3.0}}, {"atoms": "4 N, bonded to 1 H of the added atoms", "rise_Å": -0.05, "Bader_charge_e": [-1.67, -1.51], "change_of_Löwdin_charge_e": 0.03, "back_bonds_an_atom": {"before": 4.0, "kept": 3.0, "broken": 1.0}, "kept_back_bonds": {"to": "Ga", "length_Å": [1.94, 1.942], "ICOHP_eV": [-5.75, -5.58], "ICOBI": [0.676, 0.641]}}, {"atoms": "4 lifted N, bonded to 1 H of the added atoms", "rise_Å": 2.77, "Bader_charge_e": [-1.31, -1.16], "change_of_Löwdin_charge_e": 0.2}], "broken_back_bonds_in_the_cell": 6}, "levels_eV": {"about": "The edges are the highest filled and lowest empty levels on the mesh, from the vacuum over the top face. The whole slab's are often states of its untreated back, so the upper half's take only levels with a third or more of their weight above about the starting slab's middle, and can jump by 1 eV or more as a level crosses that share. They are a thin slab's, which may be surface states, and aren't the bulk's ionisation energy or electron affinity.", "edges": {"r²SCAN+rVV10": {"before": {"whole_slab": [-5.07, -2.49], "upper_half": [-5.35, -2.49]}, "after": {"whole_slab": [-6.07, -3.43], "upper_half": [-6.27, -3.43]}}, "HSE06": {"before": {"whole_slab": [-5.7, -2.14], "upper_half": [-5.94, -2.14]}, "after": {"whole_slab": [-6.72, -3.09], "upper_half": [-6.88, -3.09]}}}, "rise_of_the_vacuum_level_over_the_held_atoms'_potential": {"r²SCAN+rVV10": 1.0, "RPBE": 0.99, "rev-vdW-DF2": 0.97, "HSE06": 1.02}}, "other_structures": {"others_that_r²SCAN+rVV10_relaxed_to_within_0.01_to_0.2_eV_a_cell": 0, "some_with_other_sites_or_bonds (which needn't be the next lowest)": [{"r²SCAN+rVV10_energy_above_this_one_eV_a_cell": 0.41, "added_atoms": "8 H bonded to 1 N; 4 Cl bonded to 1 Ga; 4 Cl held by hydrogen bonds alone. Broken bonds of the surface's own: 0."}, {"r²SCAN+rVV10_energy_above_this_one_eV_a_cell": 1.06, "added_atoms": "8 H bonded to 1 N; 4 Cl bonded to 1 Ga; 4 Cl held by hydrogen bonds alone. Broken bonds of the surface's own: 3."}]}, "structure": {"about": "Relaxed in r²SCAN+rVV10, in Cartesian Å, and without its 84 deepest atoms.", "cell": [[10.845, 0.0, 0.0], [-4.937, 9.095, 0.0], [0.0, 0.0, 34.0]], "added": ["Cl 2.25 6.32 19.28", "Cl 4.71 1.78 19.27", "H 1.52 3.82 18.92", "H -0.95 8.36 18.92", "H 7.20 1.01 18.84", "H 4.74 5.56 18.84", "Cl 3.14 0.98 16.37", "Cl 0.67 5.53 16.37", "Cl 6.21 2.62 16.34", "Cl 3.75 7.17 16.34", "Cl 0.01 2.17 15.58", "Cl -2.46 6.71 15.58", "H 5.06 5.43 13.08", "H 7.53 0.89 13.08", "H 6.65 6.27 13.04", "H 9.12 1.73 13.04"], "others": ["H 4.83 3.94 18.49", "H 2.37 8.49 18.49", "H 0.29 7.36 18.48", "H 2.75 2.81 18.47", "N 2.06 3.48 18.13", "N -0.41 8.02 18.13", "N 7.16 0.33 18.09", "N 4.69 4.87 18.09", "H 1.43 2.98 17.50", "H -1.04 7.52 17.50", "H 7.92 0.50 17.45", "H 5.46 5.05 17.45", "Ga 2.83 5.17 17.21", "Ga 5.30 0.62 17.21", "H 0.50 7.73 15.69", "H 2.97 3.18 15.69", "H 4.34 3.97 15.57", "H 1.88 8.52 15.57", "N 3.33 4.12 15.50", "N 0.87 8.67 15.50", "H 4.36 1.95 14.45", "H 1.89 6.50 14.45", "H 1.55 0.44 14.44", "H -0.91 4.99 14.44", "H 7.33 3.16 14.38", "H 4.87 7.70 14.38", "Ga 2.94 4.54 13.64", "Ga 0.47 9.08 13.64", "Ga -2.31 7.56 13.55", "Ga 0.15 3.01 13.55", "N 4.51 1.69 13.48", "N 2.05 6.24 13.48", "N 1.72 0.16 13.47", "N -0.75 4.71 13.47", "N 7.38 3.10 13.37", "N 4.91 7.65 13.37", "N -0.60 7.77 12.70", "N 1.87 3.22 12.70", "Ga 5.66 3.02 12.65", "Ga 3.19 7.57 12.65", "Ga 2.79 1.52 12.63", "Ga 0.32 6.07 12.63", "Ga 8.36 4.49 12.62", "Ga 5.89 9.03 12.62", "N 4.58 4.66 12.62", "N 7.05 0.11 12.61", "N -3.30 6.26 12.54", "N -0.83 1.71 12.54", "Ga -0.91 8.34 10.82", "Ga 1.56 3.79 10.82", "N 0.63 5.50 10.80", "N 3.10 0.96 10.80", "Ga 4.34 5.31 10.79", "Ga 6.81 0.76 10.79", "N 5.88 2.47 10.78", "N 3.41 7.02 10.78", "N -2.16 3.99 10.76", "N -4.63 8.54 10.76", "Ga 7.13 6.83 10.75", "Ga 9.60 2.29 10.75"]}, "run_times": ["r²SCAN+rVV10 relaxation of the starting surface in our DFT code, with other functionals' single points (144 atoms): 1,325 s on 16 vCPUs (Intel Xeon).", "r²SCAN+rVV10 relaxations of a gas in our DFT code, with other functionals' single points, 3 runs (2 to 4 atoms): 56 to 291 s each on 8 vCPUs (AMD EPYC).", "r²SCAN+rVV10 relaxations with the treatment undone, in our DFT code (144 atoms): 157 s on 16 vCPUs (AMD EPYC).", "HSE06 single points in our DFT code, from r²SCAN+rVV10's states, 2 runs (144 to 160 atoms): 49 to 114 s each on one H100.", "basin hopping on the learned potentials PET-MAD-XS and PET-MAD-S (1.6), 3 runs (160 atoms): 9,167 to 11,694 s each on 16 vCPUs (AMD EPYC, Intel Xeon).", "r²SCAN+rVV10 relaxations of a coverage's candidates in our DFT code, with other functionals' single points, 3 runs (160 atoms): 423 to 6,316 s each on 16 vCPUs (AMD EPYC, AMD EPYC 9755, Intel Xeon).", "relaxations with a learned potential, and not DFT, 4 runs (160 atoms): 1 to 6 s each on one shared H100.", "r²SCAN+rVV10 relaxations of the surfaces that products leave behind, in our DFT code, with other functionals' single points (156 atoms): 1,814 s on 16 vCPUs (Intel Xeon)."]}